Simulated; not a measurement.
{"subject": "4H-SiC with Cd on 6.25% of the C sites (3.0×10²¹ cm⁻³)", "series": ["Dopants on 6.25% of the C sites of 4H-SiC (3.0×10²¹ cm⁻³)", "Cd on C in 4H-SiC"], "host": {"name": "4H-SiC", "space_group": "P6_3mc", "conventional_vectors_ang": {"a": [1.539, -2.665, 0.0], "b": [-3.078, 0.0, 0.0], "c": [0.0, 0.0, -10.077]}, "about": "Its lattice was relaxed beforehand in our DFT code, with r²SCAN.", "conduction_edge_at": "M", "valence_edge_at": "Γ"}, "cell": {"about": "One neutral dopant in a periodic cell with the undoped lattice, so the dopants form an ordered array, all of them substitutional, with no pairs, clusters or compensating defects. It doesn't show whether so much can be dissolved, or how much of it would be active in a real sample. In particular, one neutral dopant can't form a negative DX centre by taking another's electron.", "formula": "Si16C15Cd", "nearest_dopants_apart_ang": 6.2, "vectors_ang": [[6.156, 0.0, 0.0], [-3.078, 5.331, 0.0], [0.0, 0.0, 10.077]]}, "structure": {"method": "r²SCAN in VASP 6.6.1 (our patched build), on a k-mesh of 4×4×4, shifted off Γ, with our own optimiser. PBEsol first relaxed 12 starts with no symmetry in a cell of 72 atoms: the dopant on each of the 2 distinct sites, and on the best one or two, with its neighbours moved out or in, with a bond broken in either of two ways, and shaken. r²SCAN then relaxed the lowest few there, each with the symmetry that it nearly had, and the best once more with no symmetry and a bond stretched. The lowest, and up to three others that might be lower at this concentration, were then relaxed in this cell. A form with less symmetry is taken only if it's lower by about 0.03 eV. In r²SCAN, a dopant whose valence differs from the replaced atom's began with a moment, and unless one is given lost it, or was lower without it. A hybrid's own relaxation, which wasn't run, might trap a carrier that this leaves free. On a k-mesh of 6×6×6, shifted off Γ, the best form's forces were large, so it was relaxed again there. The other forms' energies are from before that, on the first mesh.", "site": "C 2b, beside 4 Si (hexagonal)", "point_group": "3m", "keeps_the_site's_symmetry": true, "dopant's_move_ang": 0.04, "bonds_ang": ["Si 2.275", "Si 2.349", "Si 2.349", "Si 2.349"], "the_replaced_atom's_bonds_ang": ["Si 1.883", "Si 1.883", "Si 1.883", "Si 1.895"], "atoms_near_the_dopant_ang": ["Cd 0.000 0.000 0.000", "Si 0.000 0.000 -2.275", "Si 1.882 1.087 0.890", "Si -1.882 1.087 0.890", "Si 0.000 -2.173 0.890"], "other_forms": [{"energy_over_it_eV": 0.18, "site": "C 2a, beside 4 Si (quasi-cubic)", "point_group": "3m", "keeps_the_site's_symmetry": true, "dopant's_move_ang": 0.01, "bonds_ang": ["Si 2.246", "Si 2.348", "Si 2.348", "Si 2.348"]}], "notes": ["The dopant's neighbours lie only 2.39 Å from the next dopant's, so this structure and its levels may be peculiar to this array.", "Another site or form lies close, and the other methods might prefer it."]}, "lattice_strain": {"method": "r²SCAN in VASP 6.6.1 (our patched build): the doped cell's stress, less the undoped cell's and corrected for the plane waves' cutoff and the forces left on its atoms, over the host's stiffness. This is the strain that would free the cell, to first order, averaged over the dopant's orientations. It includes the free carriers' own effect. The bands below are at the undoped lattice, and the gap's further change is the undoped host's under this strain, in r²SCAN.", "known_error": "Against measured lattices, for 17 dopants in Si, Ge, diamond, GaAs, GaSb and two oxides, the median error in the strain over the dopants' density was 0.25 Å³, or 9%, with every sign right, which passed our check. In those oxides, Nb's in SrTiO₃ was 1% too large, and Sn's in In₂O₃ 37% too small. It has no layered host.", "mean_linear_strain_percent": 1.962, "by_axis_percent": {"across c": 1.25, "along c": 3.386}, "linear_strain_over_the_dopants'_density_ang3": 6.49, "gap's_further_change_eV": -0.16}, "bands": {"method": "Each method is a self-consistent run in VASP 6.6.1 (our patched build) on the structure above, with a Gaussian smearing of 0.08 eV and no spin–orbit coupling. Our own script unfolds its orbitals by projecting them on the host's Bloch states. A doped cell's band edge is where most of the weight of the host's edge state has gone, so the dopant's own states may lie in the gap beyond it. Where the dopant splits degenerate states, an edge or valley is the mean of those that fold onto one k-point of the cell. Changes are from the same cell with no dopant, and an edge's own shift is against the mean potential at the cores of the host's atoms beyond the dopant's neighbours. A share on an atom is that of the weight within all the atoms' spheres. Carriers count as free where over half of their orbital (or 35%, if that gives a whole number of them) lies on the host's few states nearest the edge, or nearly all on its nearest dozen, and the edge itself holds some. Two filled orbitals that share one such state evenly count as one. The plane waves reach 430 eV, with the PAW files C_GW, Cd_GW and Si_GW. Levels are from the doped cell's valence edge, and their ranges are over the k-points that were run. The dopant's own are the states with over a quarter of their weight on it, within the energies that were looked at. For these levels, an edge that isn't well defined is taken as the undoped cell's, aligned by the potential at the cores, or, in a cell with no free carriers or partly filled band, as its lowest empty level, if that is higher.", "known_error": "Which of a dopant's carriers are bound, and its own levels, weren't checked against measurements, and one dopant in a cell can't be a mixture of charge states. Mo on 6.25% of In₂O₃'s In sites has no free electrons here in HSE06, though measured Mo-doped films have 2 to 5×10²⁰ cm⁻³. In our tests on F in ZnO and Al in Si, a cutoff of 620 eV with finer grids moved the meta-GGAs' change of gap, Fermi level and mass by at most 1%. For Al in 54 atoms of Si, a finer k-mesh moved HSE06's by 3%, 1% and under 1%. The array's shape matters. For 147 dopants in two shapes of cell, scaled to one concentration, r²SCAN's change of gap differed by a median of 0.012 eV (28% of it), and for one in ten by over 0.04 eV, or more than its own size.", "HSE06, a screened hybrid": {"k_mesh": "3×3×3, through Γ", "spin": "It was run without spin.", "outcome": "It gives no free carriers.", "undoped_gap_eV": 3.137, "conduction_edge": {"note": "It isn't well defined, since the dopant spreads its weight over levels that lie well apart.", "split_between": [{"shift_eV": -2.753, "weight_percent": 14}, {"shift_eV": 0.33, "weight_percent": 51}, {"shift_eV": 0.41, "weight_percent": 20}]}, "valence_edge": {"shift_eV": -0.274, "weight_kept_percent": 72, "on_the_dopant_percent": 0.3, "split_between": [{"shift_eV": -0.274, "weight_percent": 72}, {"shift_eV": 4.686, "weight_percent": 7}]}, "gap_between_the_cell's_filled_and_empty_bands_at_the_k_points_run_eV": 0.381, "valence_band_at_the_level_that_one_hole_for_each_dopant_would_reach": {"slope_over_the_undoped_band's": 0.73, "at_each_pair_of_k_points": [0.86, 0.59, 0.83, 0.68], "with_only_the_seven_nearest_put_down_to_the_array": 0.72, "with_the_array's_own_slowing": 0.58, "weight_kept_percent": 64, "on_the_dopant_percent": 0.3, "on_the_replaced_atom_when_undoped_percent": 4.6}, "impurity_bands_in_the_gap": [{"mean_eV": 0.91, "range_eV": [0.4, 1.16], "filled_percent": 100, "on_the_dopant_percent": 19, "on_its_neighbours_percent": 32, "can_hold_electrons": 2}, {"mean_eV": 2.41, "range_eV": [1.98, 2.63], "filled_percent": 100, "on_the_dopant_percent": 30, "on_its_neighbours_percent": 28, "can_hold_electrons": 2}, {"mean_eV": 3.33, "range_eV": [3.01, 3.81], "filled_percent": 0, "on_the_dopant_percent": 29, "on_its_neighbours_percent": 28, "can_hold_electrons": 2}], "dopant's_own_levels": [{"shell": "p", "range_at_its_few_k_points_eV": [3.01, 3.4], "on_the_dopant_percent": 32}], "energies_looked_at_eV": [-1.2, 6.9], "notes": ["Its k-mesh is too coarse to give a wide band's mean level or filling, and may part one such band into several entries."]}, "r²SCAN, a meta-GGA": {"k_mesh": "6×6×6, shifted off Γ", "spin": "It was run without spin.", "outcome": "It gives no free carriers.", "undoped_gap_eV": 2.605, "conduction_edge": {"note": "It isn't well defined, since the dopant spreads its weight over levels that lie well apart.", "split_between": [{"shift_eV": -2.379, "weight_percent": 14}, {"shift_eV": 0.345, "weight_percent": 50}, {"shift_eV": 0.427, "weight_percent": 19}]}, "valence_edge": {"shift_eV": -0.265, "weight_kept_percent": 71, "on_the_dopant_percent": 0.3, "split_between": [{"shift_eV": -0.265, "weight_percent": 71}, {"shift_eV": 4.079, "weight_percent": 8}]}, "gap_between_the_cell's_filled_and_empty_bands_at_the_k_points_run_eV": 0.078, "valence_band_at_the_level_that_one_hole_for_each_dopant_would_reach": {"slope_over_the_undoped_band's": 0.73, "at_each_pair_of_k_points": [0.86, 0.59, 0.83, 0.68], "with_only_the_seven_nearest_put_down_to_the_array": 0.72, "with_the_array's_own_slowing": 0.58, "weight_kept_percent": 64, "on_the_dopant_percent": 0.3, "on_the_replaced_atom_when_undoped_percent": 4.6}, "impurity_bands_in_the_gap": [{"mean_eV": 0.76, "range_eV": [0.32, 1.04], "filled_percent": 100, "on_the_dopant_percent": 20, "on_its_neighbours_percent": 30, "can_hold_electrons": 2}, {"mean_eV": 2.19, "range_eV": [1.82, 2.43], "filled_percent": 99, "on_the_dopant_percent": 29, "on_its_neighbours_percent": 28, "can_hold_electrons": 2}], "dopant's_own_levels": [{"shell": "p", "lies": "in the conduction band", "mean_eV": 3.2, "range_eV": [2.51, 3.82], "filled_percent": 1, "on_the_dopant_percent": 31}], "energies_looked_at_eV": [-1.1, 6.4]}, "TASK, a meta-GGA made for band gaps": {"k_mesh": "6×6×6, shifted off Γ", "spin": "It was run without spin.", "outcome": "It gives no free carriers.", "undoped_gap_eV": 2.955, "conduction_edge": {"note": "It isn't well defined, since the dopant spreads its weight over levels that lie well apart.", "split_between": [{"shift_eV": -2.699, "weight_percent": 13}, {"shift_eV": 0.297, "weight_percent": 10}, {"shift_eV": 0.369, "weight_percent": 50}, {"shift_eV": 0.523, "weight_percent": 9}]}, "valence_edge": {"shift_eV": -0.266, "weight_kept_percent": 71, "on_the_dopant_percent": 0.3, "split_between": [{"shift_eV": -0.266, "weight_percent": 71}, {"shift_eV": 4.449, "weight_percent": 9}]}, "gap_between_the_cell's_filled_and_empty_bands_at_the_k_points_run_eV": 0.159, "valence_band_at_the_level_that_one_hole_for_each_dopant_would_reach": {"slope_over_the_undoped_band's": 0.73, "at_each_pair_of_k_points": [0.86, 0.58, 0.83, 0.68], "with_only_the_seven_nearest_put_down_to_the_array": 0.72, "with_the_array's_own_slowing": 0.58, "weight_kept_percent": 64, "on_the_dopant_percent": 0.3, "on_the_replaced_atom_when_undoped_percent": 4.6}, "impurity_bands_in_the_gap": [{"mean_eV": 0.81, "range_eV": [0.36, 1.1], "filled_percent": 100, "on_the_dopant_percent": 20, "on_its_neighbours_percent": 30, "can_hold_electrons": 2}, {"mean_eV": 2.35, "range_eV": [1.96, 2.59], "filled_percent": 100, "on_the_dopant_percent": 30, "on_its_neighbours_percent": 27, "can_hold_electrons": 2}, {"mean_eV": 3.16, "range_eV": [2.75, 3.82], "filled_percent": 0, "on_the_dopant_percent": 28, "on_its_neighbours_percent": 27, "can_hold_electrons": 2}], "dopant's_own_levels": [{"shell": "p", "lies": "in the gap", "mean_eV": 2.31, "range_eV": [1.99, 2.59], "filled_percent": 100, "on_the_dopant_percent": 31}, {"shell": "p", "lies": "in the conduction band", "mean_eV": 3.48, "range_eV": [2.75, 4.11], "filled_percent": 0, "on_the_dopant_percent": 32}], "energies_looked_at_eV": [-1.2, 6.7]}, "LAK, a meta-GGA made for gaps and bonding": {"k_mesh": "6×6×6, shifted off Γ", "spin": "It was run without spin.", "outcome": "It gives no free carriers.", "undoped_gap_eV": 3.008, "conduction_edge": {"note": "It isn't well defined, since the dopant spreads its weight over levels that lie well apart.", "split_between": [{"shift_eV": -2.669, "weight_percent": 13}, {"shift_eV": 0.198, "weight_percent": 10}, {"shift_eV": 0.314, "weight_percent": 41}, {"shift_eV": 0.427, "weight_percent": 18}]}, "valence_edge": {"shift_eV": -0.254, "weight_kept_percent": 71, "on_the_dopant_percent": 0.3, "split_between": [{"shift_eV": -0.254, "weight_percent": 71}, {"shift_eV": 4.299, "weight_percent": 8}]}, "gap_between_the_cell's_filled_and_empty_bands_at_the_k_points_run_eV": 0.176, "valence_band_at_the_level_that_one_hole_for_each_dopant_would_reach": {"slope_over_the_undoped_band's": 0.73, "at_each_pair_of_k_points": [0.86, 0.58, 0.82, 0.68], "with_only_the_seven_nearest_put_down_to_the_array": 0.71, "with_the_array's_own_slowing": 0.57, "weight_kept_percent": 63, "on_the_dopant_percent": 0.3, "on_the_replaced_atom_when_undoped_percent": 4.6}, "impurity_bands_in_the_gap": [{"mean_eV": 0.84, "range_eV": [0.35, 1.13], "filled_percent": 100, "on_the_dopant_percent": 21, "on_its_neighbours_percent": 30, "can_hold_electrons": 2}, {"mean_eV": 2.33, "range_eV": [1.97, 2.55], "filled_percent": 100, "on_the_dopant_percent": 29, "on_its_neighbours_percent": 28, "can_hold_electrons": 2}, {"mean_eV": 3.13, "range_eV": [2.73, 3.76], "filled_percent": 0, "on_the_dopant_percent": 28, "on_its_neighbours_percent": 28, "can_hold_electrons": 2}], "dopant's_own_levels": [{"shell": "p", "lies": "in the conduction band", "mean_eV": 3.42, "range_eV": [2.73, 4.01], "filled_percent": 0, "on_the_dopant_percent": 31}], "energies_looked_at_eV": [-1.1, 6.8]}, "agreement": "The methods agree on the number of free carriers."}, "run_times": ["PBEsol relaxation of a doped cell in VASP, 12 runs (72 atoms): 140 to 523 s each on 8 vCPUs (AMD EPYC, Intel Xeon).", "r²SCAN relaxation of a doped cell in VASP, 3 runs (72 atoms): 737 to 1,416 s each on 32 vCPUs (AMD EPYC).", "r²SCAN relaxation of a doped cell in VASP (32 atoms): 628 s on 8 vCPUs (AMD EPYC).", "r²SCAN relaxation of a doped cell in VASP, 2 runs (32 atoms): 314 to 537 s each on 16 vCPUs (AMD EPYC, Intel Xeon).", "r²SCAN bands of the doped cell in VASP, 2 runs (32 atoms): 314 to 347 s each on 16 vCPUs (AMD EPYC).", "r²SCAN stress of the doped cell in VASP, 2 runs (32 atoms): 504 to 522 s each on 8 vCPUs (AMD EPYC).", "r²SCAN stress of the undoped cell in VASP (32 atoms): 356 s on 8 vCPUs (AMD EPYC).", "r²SCAN bands of the undoped cell in VASP (32 atoms): 273 s on 16 vCPUs (AMD EPYC).", "TASK bands of the doped cell in VASP (32 atoms): 244 s on 16 vCPUs (AMD EPYC).", "TASK bands of the undoped cell in VASP (32 atoms): 195 s on 16 vCPUs (AMD EPYC).", "LAK bands of the doped cell in VASP (32 atoms): 325 s on 16 vCPUs (AMD EPYC).", "LAK bands of the undoped cell in VASP (32 atoms): 272 s on 16 vCPUs (AMD EPYC).", "HSE06 bands of the doped cell in VASP (32 atoms): 1,065 s on 32 vCPUs (AMD EPYC).", "HSE06 bands of the undoped cell in VASP (32 atoms): 653 s on 32 vCPUs (AMD EPYC)."]}